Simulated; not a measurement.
{"formula": "CdSc2S4", "space_group": "Fd-3m", "property": "spin–orbit splittings at the band edges", "method": {"name": "r²SCAN with spin–orbit coupling", "program": "dft", "known_error": "In our tests on 11 semiconductors with no atom heavier than tellurium, r²SCAN's split-off energies were typically 5% under the measured ones (in Carrier and Wei, arXiv:cond-mat/0403409), while its gaps are usually too narrow, and its spin splittings have had only one test against measurement (Sakano et al., arXiv:1205.3005)."}, "notes": ["The bands, and so the gap, were made self-consistent with spin–orbit coupling, with no atom moved.", "The crystal has an inversion, which with time reversal keeps every level twofold, so no band's spins are split.", "The remaining notes are on the crystal's structure and ground state.", "The gap in r²SCAN is typically 20 to 30% too narrow, by our tests."], "values": {"r²SCAN_gap_without_the_coupling_eV": 1.36, "r²SCAN_gap_with_the_coupling_eV": 1.33, "valence_top_at": "Γ", "conduction_bottom_at": "Γ", "valence_split_off_energy_eV": 0.087, "valence_spin_splitting_meV": 0, "valence_spin_splitting_coefficient_α_eV_Å": 0, "conduction_spin_splitting_meV": 0, "conduction_spin_splitting_coefficient_α_eV_Å": 0}, "measured": ["Measured: band gap 2.3 eV (spinel).", "Measured: optical gap 2.3 eV (spinel, optical absorption)."], "structure": {"origin_choice": 2, "cell": {"a": 10.774}, "sites": [["Cd", "8a", 0.125, 0.125, 0.125], ["Sc", "16d", 0.5, 0.5, 0.5], ["S", "32e", 0.2603, 0.2603, 0.2603]], "relaxed_in": "r²SCAN", "starting_structure": "a calculated one from the Materials Project"}, "ground_state": {"method": "r²SCAN", "program": "dft", "energy_above_hull_meV_per_atom": 0, "magnetic_order": "none"}, "notes_on_the_results": {"notes": ["Without the coupling, the valence edge at Γ is a threefold level. With it, the edge there is fourfold, counting spins, and a twofold level lies 87 meV lower, which is the split-off energy.", "Without the coupling, the conduction edge isn't a threefold level that lies clear of the other bands, so it gets no split-off energy."]}, "run_times": {"this_property": ["r²SCAN+SOC single point with band energies (14 atoms, 3×3×3 k-mesh, with a search for the band edges over many further k-points): 7 s on 16 vCPUs (AMD EPYC)."]}}